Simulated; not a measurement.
{"formula": "NaCu3Te2", "space_group": "R-3m", "property": "Bader charges", "method": {"name": "r²SCAN, with Bader's analysis of the density", "program": "our DFT code", "known_error": "In our tests on over 100 crystals, our DFT code's and VASP's mean charges of an element differed by 0.01 e in the median, and by about 0.3 e at most, in perchlorates, where our DFT code's match a calculation with all the electrons."}, "notes": ["Sites are numbered by element in the order of the structure's list, and are given only where an element's atoms differ by 0.05 e or more.", "A Bader charge is not an oxidation state: in a salt it's usually smaller, and in an alloy it also counts how the atoms share the space.", "Our own script averages the atoms' charges, and gives any maximum of the density on a bond between two like atoms of a non-metal or metalloid to those atoms.", "The values leave out spin–orbit coupling.", "The remaining notes are on the crystal's structure and ground state.", "r²SCAN puts Cu's and Ag's filled d levels too high, so such a compound's gap is typically 0.6 to 1.1 eV too narrow, and can close.", "With spin–orbit coupling a gap in r²SCAN is usually too narrow, so it needn't be nearer the real one than the gap without."], "structure": {"cell": {"a": 4.246, "c": 23.777}, "sites": [["Na", "3a", 0, 0, 0], ["Cu", "3b", 0, 0, 0.5], ["Cu", "6c", 0, 0, 0.1338], ["Te", "6c", 0, 0, 0.2458]], "relaxed_in": "r²SCAN", "starting_structure": "a calculated one from the Materials Project"}, "values": {"mean_charges_e": {"Na": 0.84, "Cu": 0.18, "Te": -0.7}, "charges_of_unlike_sites_e": {"Cu1": 0.24, "Cu2": 0.16}, "mean_basin_volumes_Å3": {"Na": 10.0, "Cu": 12.8, "Te": 37.6}}, "ground_state": {"method": "r²SCAN", "program": "our DFT code", "energy_above_hull_meV_per_atom": 59, "magnetic_order": "none"}, "notes_on_the_results": {"notes": ["The remaining notes are on the crystal's structure and ground state.", "The crystal's relaxation began in space group R3m with 6 atoms in the primitive cell, and ended within 0.03 Å of the higher symmetry of space group R-3m.", "Another structure of this formula, one from Alexandria in space group C2/m, lies 24 meV per atom below the crystal."]}, "run_times": {"this_property": ["Our DFT code, r²SCAN single point with Bader charges (6 atoms, 392 k-points): 15 s on 4 vCPUs (AMD EPYC)."]}}